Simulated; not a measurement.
{"formula": "Ba3Co(CN)3", "space_group": "P6_3/m", "property": "Seebeck coefficient against doping and temperature", "of": {"carriers": "holes"}, "method": {"name": "Boltzmann equation at a constant relaxation time, on r²SCAN's bands with spin–orbit coupling", "program": "The DFT code and BoltzTraP2 26.3.1", "known_error": "In our tests on 18 doped crystals with gaps under 1 eV in r²SCAN, it missed 76 measured coefficients by 24 μV/K in the median, and nine in ten by under 100."}, "notes": ["BoltzTraP2 interpolated the bands from 109 k-points that symmetry leaves distinct, and misses further points near the edges by about 2 meV.", "Each mass is that of one parabolic band with as many holes and the same conductivity or Seebeck coefficient. Those are of the holes alone, and count the undoped crystal's own among them.", "The values without an axis are for grains of all orientations side by side.", "While one sign of carrier conducts, the coefficient depends on how the relaxation time changes with energy, and not on its length. The second set of values has scattering in proportion to the density of states, which in doped crystals missed measurements by more, nearly always falling short, and sometimes had the wrong sign.", "The highest power factor is sought among the dopings of 10¹⁷ to 10²¹ per cm³ that give the coefficient the carriers' own sign, and leave the Fermi level within 0.5 eV of the gap.", "Doping only moves the Fermi level in the static crystal's bands, which is crude at 10²¹ per cm³. Phonon drag and polarons are left out, and whether the crystal can be so doped or so heated isn't calculated."], "caution": "Some of these results are doubtful; see the notes after them.", "values": {"net_doping_per_cm3": [1e+18, 1e+19, 1e+20, 1e+21], "seebeck_coefficient_microvolt_per_K": {"300 K": [680, 481, 284, 92], "600 K": [697, 533, 335, 134], "900 K": [32, 451, 357, 156]}, "seebeck_coefficient_with_scattering_by_density_of_states_microvolt_per_K": {"300 K": [662, 464, 271, 97], "600 K": [537, 536, 341, 147], "900 K": [-311, 210, 365, 170]}, "seebeck_coefficient_by_axis_microvolt_per_K": {"a": {"300 K": [669, 471, 273, 75], "600 K": [624, 511, 313, 107], "900 K": [-249, 290, 330, 128]}, "c": {"300 K": [684, 486, 288, 99], "600 K": [726, 542, 343, 144], "900 K": [283, 514, 366, 164]}}, "conductivity_over_relaxation_time_1e18_per_ohm_m_s": {"300 K": [0.017, 0.17, 1.7, 15], "600 K": [0.016, 0.15, 1.5, 14], "900 K": [0.087, 0.16, 1.4, 13]}, "conductivity_over_relaxation_time_by_axis_1e18_per_ohm_m_s": {"a": {"300 K": [0.0079, 0.079, 0.78, 6.5], "600 K": [0.0067, 0.063, 0.62, 5.2], "900 K": [0.062, 0.068, 0.51, 4.3]}, "c": {"300 K": [0.034, 0.34, 3.4, 33], "600 K": [0.033, 0.33, 3.2, 32], "900 K": [0.14, 0.34, 3.1, 30]}}, "undoped_seebeck_coefficient_microvolt_per_K": {"600 K": -125, "900 K": -68}, "undoped_seebeck_coefficient_with_scattering_by_density_of_states_microvolt_per_K": {"600 K": -575, "900 K": -350}, "undoped_seebeck_coefficient_by_axis_microvolt_per_K": {"a": {"600 K": -448, "900 K": -312}, "c": {"600 K": 286, "900 K": 189}}, "undoped_conductivity_over_relaxation_time_1e18_per_ohm_m_s": {"600 K": 0.0045, "900 K": 0.089}, "undoped_conductivity_over_relaxation_time_by_axis_1e18_per_ohm_m_s": {"a": {"600 K": 0.0037, "900 K": 0.069}, "c": {"600 K": 0.0059, "900 K": 0.13}}, "undoped_carriers_of_each_sign_per_cm3": {"600 K": 1.1e+17, "900 K": 2.6e+18}, "fermi_level_below_the_valence_band_top_eV": {"300 K": [-0.15, -0.09, -0.02, 0.07], "600 K": [-0.34, -0.22, -0.1, 0.05], "900 K": [-0.45, -0.36, -0.18, 0.03]}, "conductivity_mass_in_electron_masses": {"300 K": [1.7, 1.7, 1.7, 1.9], "600 K": [1.9, 1.9, 1.9, 2.0], "900 K": [2.0, 2.0, 2.1, 2.2]}, "seebeck_mass_in_electron_masses": {"300 K": [4.2, 4.2, 4.1, 3.3], "600 K": [3.2, 3.2, 3.1, 2.6], "900 K": [2.5, 2.5, 2.5, 2.1]}, "highest_power_factor_over_relaxation_time_1e10_W_per_m_K2_s": {"300 K": 18, "600 K": 28, "900 K": 32}, "doping_at_that_power_factor_per_cm3": {"300 K": 4e+20, "600 K": 6e+20, "900 K": 7e+20}, "seebeck_coefficient_at_that_power_factor_microvolt_per_K": {"300 K": 173, "600 K": 182, "900 K": 187}, "gap_of_these_bands_eV": 0.79}, "structure": {"cell": {"a": 9.069, "c": 5.775}, "sites": [["Ba", "6h", 0.3775, 0.0691, 0.25], ["Co", "2c", "1/3", "2/3", 0.25], ["C", "6h", 0.156, 0.6941, 0.25], ["N", "6h", 0.0317, 0.7155, 0.25]], "relaxed_in": "r²SCAN", "starting_structure": "a calculated one from the Materials Project"}, "ground_state": {"method": "r²SCAN", "program": "dft", "energy_above_hull_meV_per_atom": 0, "magnetic_order": "none"}, "notes_on_the_results": {"notes": ["The undoped crystal's own electrons and holes change the coefficient by 10 μV/K or more up to 10¹⁸ per cm³ at 600 K and up to 10¹⁹ at 900 K, and the second set's often at heavier doping and lower temperature too. Those values hang on the gap, and on giving electrons and holes the same relaxation time. r²SCAN usually makes a gap too narrow. HSE06 gives these bands a gap of 1.18 eV.", "The bands have a gap of 0.79 eV, against a gap of 0.79 eV without spin–orbit coupling.", "Within 0.3 eV of their top, the valence bands have maxima at H (2 valleys, shared by 2 bands). Valleys with a barrier of under 15 meV between them count as one.", "The undoped values hang on the gap, and the coefficient above all on the assumption that electrons and holes have the same relaxation time. At 300 K the gap is too wide for the sums to give them.", "The remaining notes are on the crystal's structure and ground state.", "At its size, the gap in r²SCAN is typically 20 to 40% too narrow, by our tests, and can be under half the real one."]}, "run_times": {"this_property": ["r²SCAN+SOC single point with band energies, 3 runs (20 atoms, 80 k-points): from 29 s (bands at 16 k-points) to 66 s (bands at 55 k-points) on 16 vCPUs, summing to 2.5 min.", "BoltzTraP2, band interpolation and Boltzmann transport (20 atoms, 8 bands, 109 irreducible k-points): 4 s on 4 vCPUs (Intel Xeon).", "BoltzTraP2, band interpolation and search for valleys (20 atoms, 8 bands, 109 irreducible k-points): 3 s on 4 vCPUs (Intel Xeon).", "Together these used 40 vCPU-minutes."]}}